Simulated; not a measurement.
{"formula": "NiSb2F8", "space_group": "C2/c", "property": "magnetic ordering temperature, exchange couplings and magnons", "method": {"name": "r²SCAN+U (U = 2.4 eV on Ni) fit to collinear orders' energies, with a classical Monte Carlo", "program": "The DFT code and UppASD 6.0.2", "known_error": "On oxides and fluorides with a U it was mostly too low, and came within a quarter of the measured ordering temperature for 7 of 9 in our first test but only 1 of 11 in a second, where it gave 0.1 to 2 times the measured one, and it was far too high for a ferromagnetic iodide."}, "notes": ["The couplings are from the energies of collinear orders, with the relaxed crystal held. 16 runs were made, in cells of up to 44 atoms. The k-meshes have 16 to 36 points.", "The magnons are from linear spin-wave theory without anisotropy.", "The Curie–Weiss temperature is much rougher than an ordering temperature, and can have the wrong sign where couplings compete.", "A coupling's neighbours are the number of such pairs that an atom of its first site has, on average.", "With the same couplings, quantum spins S would have mean-field and Curie–Weiss temperatures (S + 1)/S times as large as these classical ones.", "With a U the couplings and magnons may still be too strong. Classical spins order too low, which can hide that in the temperature.", "The values leave out spin–orbit coupling.", "The remaining notes are on the crystal's structure and ground state.", "In our tests on five chlorides and bromides, the gap in r²SCAN with a U was up to 1.5 eV too narrow. We have tested no fluoride, whose gap may be several eV too narrow.", "r²SCAN+U can choose the wrong magnetic order, or give one to a crystal that really has none."], "structure": {"cell": {"a": 11.448, "b": 8.098, "c": 9.569, "beta": 121.41}, "sites": [["Ni", "4e", 0, 0.1654, 0.25], ["Sb", "8f", 0.2243, 0.0486, 0.6448], ["F", "8f", 0.0856, 0.145, 0.1165], ["F", "8f", 0.1306, 0.3371, 0.3963], ["F", "8f", 0.1418, 0.0029, 0.9082], ["F", "8f", 0.1519, 0.3688, 0.7866]], "relaxed_in": "r²SCAN+U (U = 2.4 eV on Ni)", "starting_structure": "a calculated one from the Alexandria database"}, "values": {"neel_temperature_K": 1.4, "mean_field_temperature_K": 2.2, "curie_weiss_temperature_K": -1.9, "model_keeps_the_order": true, "magnon_bandwidth_meV": 0.6, "fastest_magnon_speed_km_per_s": 0.33, "slowest_magnon_speed_km_per_s": 0.17, "mean_spins_with_what_they_induce_μB": {"Ni": 2.0}, "chief_couplings": [{"pair": "Ni–Ni", "distance_Å": 5.38, "neighbours": 2, "spins": "opposed", "J_meV": -0.08}, {"pair": "Ni–Ni", "distance_Å": 5.48, "neighbours": 2, "spins": "opposed", "J_meV": -0.18}, {"pair": "Ni–Ni", "distance_Å": 7.01, "neighbours": 4, "spins": "parallel", "J_meV": 0.01}, {"pair": "Ni–Ni", "distance_Å": 7.23, "neighbours": 2, "spins": "opposed", "J_meV": 0.0}]}, "ground_state": {"method": "r²SCAN+U", "program": "dft", "energy_above_hull_meV_per_atom": 62, "magnetic_order": "antiferromagnetic"}, "notes_on_the_results": {"notes": ["They are fitted to E = −Σ J e·e over pairs of unit vectors, so a positive J favours parallel spins. There are 7 couplings, out to 9.1 Å, which take in those of longer bonds. Of the couplings, 3 are too small to tell from none, and taken as none. The fit misses the energies by 0.00 meV per spin, where those energies span 0.53 meV per spin.", "All of one atom's couplings add up to: Ni +0.56 meV. In such a sum each counts as positive where it favours this order. In the model, parallel spins lie 0.53 meV per spin above this order, with the structure held.", "In the model this order is stable against every small turn, so no spiral, canting or other order lies lower."]}, "run_times": {"this_property": ["r²SCAN+U single point, 16 runs (spin-polarised): from 13 s (22 atoms, 36 k-points) to 66 s (44 atoms, 18 k-points) on 16 vCPUs (AMD EPYC), summing to 6.8 min.", "UppASD, classical Heisenberg Monte Carlo temperature scan with the model's ground state and spin waves (2 spins and 10 couplings per cell, supercells of some thousands of spins): 15 s on 16 vCPUs (Intel Xeon).", "Together these used 1.9 vCPU-hours."]}}